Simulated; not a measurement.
{"formula": "AlPO4", "space_group": "Cmcm", "property": "orbital make-up of the electronic states", "method": {"name": "r²SCAN, with Löwdin's projections of the states", "program": "our DFT code", "known_error": "In our tests on 61 crystals, our DFT code and VASP agreed within 0.05 eV on a centre and 1 point on a share nine times in ten, but another choice of orbitals often changes a share by 10 to 60% of itself, and typically moves a centre by 0.1 eV, or by 0.3 for an early metal's d and 0.7 for a metal's p."}, "notes": ["Our DFT code projects the states on free atoms' orbitals, made orthogonal by Löwdin's method, and our own script averages over energy, so counts and shares are approximate.", "A shell's centre is the mean energy of the middle 80% of its filled states, over all its element's atoms, and its marks are the means around their 10% and 90% points. Its count includes its share of the bonds, so a formally empty shell has one too.", "What a shell has below the lowest energy that is counted, as in the 2s bands of N, O and F, is left out, so its count can be short.", "Energies are from the valence-band top, and states are counted down to −12 eV. A shell may have gaps between its marks, so its centre is a mean and needn't be a level. Weight in a distant band can pull a mark far out, and the centre too.", "The shares of the highest filled and the lowest empty state are means over any states that are degenerate with them. Those within 0.3 eV can differ, since a flatter band nearby can outweigh that state.", "The remaining notes are on the crystal's structure and ground state.", "A real form can lie above another if it is made at high pressure or temperature. DFT can also misrank two forms, as r²SCAN puts rutile above anatase, and hcp Co above bcc.", "The gap in r²SCAN is typically 20 to 30% too narrow, by our tests."], "caution": "Some of these results are doubtful; see the notes after them.", "structure": {"cell": {"a": 5.109, "b": 7.568, "c": 5.994}, "sites": [["Al", "4a", 0, 0, 0], ["P", "4c", 0, 0.3472, 0.25], ["O", "8f", 0, 0.2364, 0.0414], ["O", "8g", 0.2494, 0.4688, 0.25]], "relaxed_in": "r²SCAN", "starting_structure": "a calculated one from the Materials Project"}, "values": {"filled_shells": {"Al 3p": {"electrons_per_atom": 0.7, "centre_eV": -5.4, "lower_mark_eV": -8.5, "upper_mark_eV": -2.7}, "P 3p": {"electrons_per_atom": 1.1, "centre_eV": -5.7, "lower_mark_eV": -7.4, "upper_mark_eV": -2.9}, "O 2p": {"electrons_per_atom": 5.1, "centre_eV": -3.31, "lower_mark_eV": -7.2, "upper_mark_eV": -0.7}}, "shares_within_0.3_eV_of_the_valence_band_top_percent": {"O 2p": 97, "the rest": 2}, "shares_within_0.3_eV_of_the_conduction_band_bottom_percent": {"P 3p": 9, "O 2p": 2, "Al 3p": 2, "the rest": 86}, "shares_of_the_highest_filled_state_percent": {"O 2p": 98, "the rest": 2}, "shares_of_the_lowest_empty_state_percent": {"P 3p": 9, "O 2p": 1, "the rest": 90}}, "ground_state": {"method": "r²SCAN", "program": "our DFT code", "energy_above_hull_meV_per_atom": 55, "magnetic_order": "none"}, "notes_on_the_results": {"notes": ["The rest of the states lies in shells that aren't named, such as most elements' outer s, or in no orbital, as between the atoms. At the conduction-band bottom it is so large that the named shells are a poor description.", "The remaining notes are on the crystal's structure and ground state.", "The crystal lies 55 meV per atom above another structure of this formula, a measured one (COD 9010367) in space group P3_121."]}, "run_times": {"this_property": ["Our DFT code, r²SCAN single point with density of states (12 atoms, 180 k-points, 1,690-point k-mesh for the density of states): 8 s on 16 vCPUs (AMD EPYC)."]}}